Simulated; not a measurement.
{"formula": "CoMnSeO6", "space_group": "C2/c", "property": "effective masses", "method": {"name": "r²SCAN+U without spin–orbit coupling or phonons, as the bare bands' conductivity masses, averaged over each edge's carriers at 300 K", "program": "The DFT code and BoltzTraP2 26.3.1"}, "notes": ["A carrier's mass is the harmonic mean over directions.", "The distance to the next band is the least at one k-point, among the states within 0.1 eV of the edge.", "A density-of-states mass is that of one band with both spins which would hold as many carriers.", "The moments are held in their order, which a real crystal may have lost at 300 K. Another order, even of nearly the same energy, can halve or double a heavy mass.", "These masses can depend strongly on the U, and with the same U two codes differed by a quarter in one of our tests. Real carriers in such a crystal may hop as small polarons, which are left out.", "Coordinates of k are in the reciprocal axes of the conventional cell.", "The remaining notes are on the crystal's structure and ground state.", "In our tests on oxides, the gap in r²SCAN with a U missed measured ones by 0.5 eV on average, and was about as often too wide as too narrow.", "r²SCAN+U can choose the wrong magnetic order, or give one to a crystal that really has none.", "With a U, an order of the d orbitals can distort a crystal far more than it really does."], "caution": "Some of these results are doubtful; see the notes after them.", "values": {"electron_mass_mₑ": 0.97, "electron_masses_by_direction_mₑ": {"at 14° from [101]": 0.53, "along b": 1.2, "at 18° from [10−1]": 2.9}, "electron_density_of_states_mass_mₑ": 0.74, "effective_density_of_conduction_states_at_300_K_per_cm3": 1.6e+19, "conduction_bottom_at": "zone-boundary point k = (0, 1, 0)", "distance_to_the_next_conduction_band_of_its_spin_eV": 0.77, "distance_to_the_conduction_bottom_of_the_other_spin_eV": 1.76, "hole_mass_mₑ": 3.3, "hole_masses_by_direction_mₑ": {"at 2° from c": 2.2, "along b": 3.5, "at 2° from the normal to the bc plane": 6.1}, "hole_density_of_states_mass_mₑ": 3.6, "effective_density_of_valence_states_at_300_K_per_cm3": 1.7e+20, "valence_top_at": "near k = (0.27, 0.99, 0.19)", "distance_to_the_next_valence_band_of_its_spin_eV": 0.0, "distance_to_the_valence_top_of_the_other_spin_eV": 0.14}, "structure": {"cell": {"a": 4.844, "b": 8.116, "c": 8.757, "beta": 94.13}, "sites": [["Co", "4e", 0, 0.3319, 0.25], ["Mn", "4a", 0, 0, 0], ["Se", "4e", 0, 0.6627, 0.25], ["O", "8f", 0.1305, 0.4946, 0.6365], ["O", "8f", 0.158, 0.1806, 0.635], ["O", "8f", 0.1752, 0.1741, 0.1314]], "relaxed_in": "r²SCAN+U (U = 2.3 eV on Co and 1.7 eV on Mn)", "starting_structure": "a calculated one from the Alexandria database"}, "ground_state": {"method": "r²SCAN+U", "program": "dft", "energy_above_hull_meV_per_atom": 119, "magnetic_order": "ferromagnetic", "kind_of_order_is_decided_in_this_method": false}, "notes_on_the_results": {"notes": ["The gap of these bands, 0.31 eV, is well under HSE06's, 1.66, but HSE06 can overstate the gaps of such compounds, so either may be the nearer.", "The real crystal may be a metal, without these band edges.", "The remaining notes are on the crystal's structure and ground state.", "The crystal's relaxation began in space group P-31c with 18 atoms in the primitive cell, and didn't keep that symmetry.", "The gap depends on the magnetic order: on the k-points of the final runs in r²SCAN+U, an order with opposed spins at +15.1 meV per Mn has a gap about 0.5 eV wider than the given order's."], "on_the_method": {"known_error": "We have no test on magnets or on bands as narrow as its holes', whose masses depend strongly on the functional and the U, and whose real carriers often hop as small polarons."}}, "run_times": {"this_property": ["r²SCAN+U single point with band energies, 6 runs (18 atoms, 256 k-points, spin-polarised): from 20 s (bands at 1 k-point) to 44 s (bands at 279 k-points) on 16 vCPUs (AMD EPYC), summing to 3.5 min.", "BoltzTraP2, band interpolation and Boltzmann transport (18 atoms, 9 bands, 593 irreducible k-points): 9 s on 4 vCPUs (AMD EPYC).", "Together these used 56 vCPU-minutes."]}}